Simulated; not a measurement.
{"formula": "NbVS4", "space_group": "Cmm2", "property": "a calculation that gave no result", "of": {"calculation": "a fit to the energies of spin orders", "settings": {"transition": "Néel"}}, "method": {"name": "a fit to the energies of spin orders, for the crystal as relaxed in r²SCAN+rVV10", "program": "The DFT code for the ground state"}, "notes": ["The remaining notes are on the crystal's structure and ground state.", "Without a U, the gap in r²SCAN+rVV10 of a compound with moments on an open d shell can be several times too narrow.", "r²SCAN+rVV10 can choose the wrong magnetic order, or give one to a crystal that really has none."], "caution": "The crystal's structure or ground state is in some doubt; see the notes after the results.", "structure": {"cell": {"a": 3.28, "b": 12.338, "c": 5.639}, "sites": [["Nb", "2a", 0, 0, 0], ["V", "2b", 0, 0.5, 0.5026], ["S", "4e", 0, 0.1222, 0.6604], ["S", "4e", 0, 0.3754, 0.1777]], "relaxed_in": "r²SCAN+rVV10", "starting_structure": "a calculated one from the Open Quantum Materials Database"}, "ground_state": {"method": "r²SCAN+rVV10", "program": "dft", "energy_above_hull_meV_per_atom": 43, "magnetic_order": "antiferromagnetic"}, "notes_on_the_results": {"notes": ["The calculation in r²SCAN+rVV10 gave no ordering temperature. The couplings were to be fitted to the energies of collinear orders. 16 runs were made, in cells of up to 24 atoms, of which 4 are left out, for moments that changed their sizes or directions. The k-meshes have 45 to 96 points. That leaves too few to fix the couplings, so there are no values. Spins that turn over or change size with their order don't follow a Heisenberg model.", "The remaining notes are on the crystal's structure and ground state.", "The crystal's relaxation moved far from the starting structure."]}, "run_times": {"this_calculation": ["r²SCAN+rVV10 single point, 6 runs (12 atoms, spin-polarised): from 22 s (81 k-points) to 50 s (96 k-points) on 4 vCPUs (Intel Xeon), summing to 3.6 min.", "r²SCAN+rVV10 single point, 12 runs (spin-polarised): from 7 s (12 atoms, 90 k-points) to 41 s (24 atoms, 48 k-points) on 16 vCPUs, summing to 4.3 min.", "Together these used 84 vCPU-minutes."]}}